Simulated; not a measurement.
{"formula": "Ba2Sr7Ca2", "space_group": "C2/m", "property": "Bader charges", "method": {"name": "r²SCAN, with Bader's analysis of the density", "program": "our DFT code", "known_error": "In our tests on over 100 crystals, our DFT code's and VASP's mean charges of an element differed by 0.01 e in the median, and by about 0.3 e at most, in perchlorates, where our DFT code's match a calculation with all the electrons."}, "notes": ["Sites are numbered by element in the order of the structure's list, and are given only where an element's atoms differ by 0.05 e or more.", "A Bader charge is not an oxidation state: in a salt it's usually smaller, and in an alloy it also counts how the atoms share the space.", "Our own script averages the atoms' charges, and gives any maximum of the density on a bond between two like atoms of a non-metal or metalloid to those atoms."], "caution": "Some of these results are doubtful; see the notes after them.", "structure": {"cell": {"a": 8.721, "b": 12.042, "c": 11.945, "beta": 93.06}, "sites": [["Ba", "4g", 0, 0.2819, 0], ["Sr", "2c", 0, 0, 0.5], ["Sr", "4i", 0.2745, 0, 0.2129], ["Sr", "8j", 0.1265, 0.3082, 0.356], ["Ca", "4i", 0.1685, 0, 0.8581]], "relaxed_in": "r²SCAN", "starting_structure": "a calculated one from the Alexandria database"}, "values": {"mean_charges_e": null}, "ground_state": {"method": "r²SCAN", "program": "our DFT code", "energy_above_hull_meV_per_atom": 76, "magnetic_order": "ferromagnetic", "kind_of_order_is_decided_in_this_method": false}, "notes_on_the_results": {"notes": ["A run for this analysis departs from the ground state's: a moment differs by 0.54 μB. So one of the two isn't converged, or they are in different states. For that reason its figures, which follow, don't count as the crystal's values.", "Bader charges, in e, as each element's mean: Ba +0.54, Sr +0.22 and Ca −1.30.", "Where an element's atoms differ, their charges by site are: Sr1 +0.15, Sr2 +0.16 and Sr3 +0.27.", "The atoms' regions have mean volumes, in Å³, of: Ba 49.0, Sr 53.0 and Ca 78.6.", "The remaining notes are on the crystal's structure and ground state.", "Started from a learned potential's guess instead, DFT relaxes the crystal into another form, with space group C2/m and 57.71 Å³ per atom, which is 6 meV per atom lower, and which the energy above the hull doesn't count.", "The magnetic order is undecided, since a rougher run with opposed spins, which are slight within the atomic spheres, ended near or below parallel spins and wasn't followed up. DFT often gives a metal weak moments that the real one lacks, so this one's may not be real."]}, "run_times": {"this_property": ["Our DFT code, r²SCAN single point with Bader charges, 2 runs (11 atoms, 144 k-points, spin-polarised): 3.7 min each on 16 vCPUs (AMD EPYC)."]}}